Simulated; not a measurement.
{"what": "Decomposition of cyclo[CH(SiI3)CHCHCHCH] in the gas", "formula": "SiC5H5I3", "abbreviations": {"Cp": "cyclopentadienyl, C5H5"}, "about": "The first step by which one uncharged molecule falls into two, in the gas, which competes with atomic layer deposition. Routes of several steps, chains of radicals, reactions between molecules and those on surfaces weren't searched, and any of them can be far faster. The molecule is a precursor, a co-reactant or a possible by-product of a cycle that deposits a conductor, and may never have been made. Formulas show which atoms are joined, and no multiple bonds.", "method": {"program": "The DFT code, in Gaussian basis sets, with all electrons and scalar relativity (X2C), but for the values that are marked as in plane waves.", "search": "The learned potential OrbMol-v2 searched each species' shapes, conformers and spins. It also ranked the breaking of every bond outside a ring, and the usual eliminations, in which an atom or group moves through a ring of up to six to another that then leaves. It sought the saddles of up to six with low products. DFT followed the loss of each ligand from a metal, and what the potential found likeliest of the rest. Retro-ene steps, those that break two bonds of a ring, and most within one alkyl group weren't searched.", "structures": "The lowest few forms of each low spin, and the saddles, were relaxed in PBE0-D3(BJ), which also gave the harmonic vibrations. That used x2c-TZVPPall on C and H, and the energies' basis on other atoms.", "energies": "Single points on those structures, each with a search for lower electronic states, in x2c-TZVPPall (quadruple zeta from K on) with added diffuse functions, and with no counterpoise correction. Open shells are unrestricted, and so is a singlet where that lowers it. Each species has the spin that is lowest in ωB97M-V, which is the main method, and a saddle has the molecule's. ωB97M(2) is a double hybrid, which can fail badly for a partly filled d shell.", "CCSD(T)": "On restricted Hartree–Fock orbitals, in x2c-TZVPPall, plus MP2's change on going to x2c-QZVPPall with added diffuse functions. Hf to Hg instead have cc-pwCVTZ-PP and cc-pwCVQZ-PP, with core potentials. The valence is correlated, with any shells just under it. It isn't extrapolated to a complete basis.", "plane_waves": "Four functionals that are used on metals' surfaces are shown for comparison, and enter no rate. They are PAW single points on the same structures and spins, with 10 Å or more between periodic images, and cutoffs centred on 510 or 570 eV. RPBE has no dispersion, and optB88-vdW is close kin to rev-vdW-DF2, so their agreement shows little.", "thermal_terms": "An ideal gas of rigid rotors with unscaled harmonic vibrations, in one conformer. The entropy of modes under about 100 cm⁻¹ is damped by Grimme's formula. All the methods share these terms, and the spin–orbit shift.", "charges_and_bond_orders": "Intrinsic charges come from the DFT code's own form of intrinsic atomic orbitals, and bond orders are Wiberg–Mayer indices in similar orbitals.", "rates": "A channel with a saddle has transition-state theory's rate, with no tunnelling. One without is a rough ceiling, as no path was calculated: the equilibrium constant, times the rate at which its products would rejoin at every collision of hard spheres 5 Å across. That ceiling and kT/h cap every channel. A barrier to rejoining, a change of spin or the need to line up can make the real rate lower by powers of ten. Each is then slowed to 100 Pa of N2 by Lindemann and Hinshelwood's formula, with strong collisions and harmonic states. They're forward rates alone, and an error of 10 kJ/mol changes one 8-fold at 300 °C. The shared entropies' error can be tenfold too, and isn't in the spread."}, "check_against_measurements": "On 36 measured main-group bond enthalpies (nearly all to H, halogens or alkyls, and none of them to Ga or In), ωB97M-V is off by a mean of 10 kJ/mol (3.1%), and passes the marks that were set beforehand. A check on 9 measured activation energies (of β-hydride elimination from alkyls of B, Al and Ga, and of the decay of SiH4, Si2H6 and GeH4) missed its marks, as only 5 gave a saddle in PBE0. With ωB97M-V added for such saddles, 9 of the same cases give one, and ωB97M-V is off by a mean of 10 kJ/mol (6.3%), and most on Si2H6, whose saddle lies under its products. Its changes between like molecules are 83% off, and too few are clear for a verdict. Those had too few cases like this molecule's fastest channel to check it. Against 5 measured rates of silanes' and aluminium alkyls' eliminations at high pressure, the rates were off by a mean factor of 18.1 in ωB97M-V, 19.8 in PBE0-D3(BJ) and 86.0 in r²SCAN-D4. As free-energy barriers, in ωB97M-V, 8 differences between them of over 0.2 eV (0.68 on average) were 29% off, and 100% had the right sign. So ωB97M-V missed our pass mark (tenfold, with differences under 50% off and 85% right in sign). No transition metal's rate was checked, nor the slowing at low pressure.", "searched": {"starts_of_the_molecule": 16, "channels_ranked_by_the_learned_potential": 9, "saddles_sought": 2, "saddles_that_it_found": 2}, "doubts": ["A molecule with a ring or a multiple bond often falls apart fastest by a shift of hydrogen, a retro-ene step or its ring's opening, which the total lacks."], "channels": [{"reaction": "cyclo[CH(SiI3)CHCHCHCH] → Cp + SiI3", "how": "a covalent bond breaks", "products_less_the_molecule": {"enthalpy_at_298_K_kJ_per_mol": {"ωB97M-V": 285.9, "PBE0-D3(BJ)": 268.7, "r²SCAN-D4": 248.0, "ωB97M(2)": 294.6, "CCSD(T)": 290.9}, "agreement": "They agree on its sign, and span 47 kJ/mol, or 16% of ωB97M-V's.", "the_same_in_plane_waves": {"rev-vdW-DF2": 251.5, "r²SCAN+rVV10": 251.2, "optB88-vdW": 249.1, "RPBE": 200.3}, "spin–orbit_shift_within_those_kJ_per_mol (self-consistent two-component PBE0's)": -2.0, "PBE0-D3(BJ)_entropy_at_298_K_and_1_bar_J_per_mol_K": 199}, "ceiling_on_the_forward_rate_at_300_°C": {"log10_per_s_in_100_Pa_of_N2": {"ωB97M-V": -5.8, "PBE0-D3(BJ)": -4.2, "r²SCAN-D4": -2.4, "ωB97M(2)": -6.6, "CCSD(T)": -6.3}, "in_ωB97M-V": {"at_high_pressure": {"log10_per_s": -5.8, "Arrhenius_energy_kJ_per_mol": 286, "log10_of_the_prefactor_per_s": 20.2}, "log10_of_the_share_of_10_Pa_of_this_reactant_that_this_step_alone_would_split_at_equilibrium": -5.7}}}, {"reaction": "cyclo[CH(SiI3)CHCHCHCH] → cyclo[CH(SiI2)CHCHCHCH] + I", "how": "a covalent bond breaks", "products_less_the_molecule": {"enthalpy_at_298_K_kJ_per_mol": {"ωB97M-V": 287.7, "PBE0-D3(BJ)": 284.2, "r²SCAN-D4": 273.0, "ωB97M(2)": 298.0, "CCSD(T)": 293.6}, "agreement": "They agree on its sign, and span 25 kJ/mol, or 9% of ωB97M-V's.", "the_same_in_plane_waves": {"rev-vdW-DF2": 271.8, "r²SCAN+rVV10": 276.2, "optB88-vdW": 269.2, "RPBE": 239.0}, "spin–orbit_shift_within_those_kJ_per_mol (self-consistent two-component PBE0's)": -31.6, "PBE0-D3(BJ)_entropy_at_298_K_and_1_bar_J_per_mol_K": 149}, "ceiling_on_the_forward_rate_at_300_°C": {"log10_per_s_in_100_Pa_of_N2": {"ωB97M-V": -8.7, "PBE0-D3(BJ)": -8.4, "r²SCAN-D4": -7.4, "ωB97M(2)": -9.6, "CCSD(T)": -9.2}, "in_ωB97M-V": {"at_high_pressure": {"log10_per_s": -8.7, "Arrhenius_energy_kJ_per_mol": 288, "log10_of_the_prefactor_per_s": 17.5}, "log10_of_the_share_of_10_Pa_of_this_reactant_that_this_step_alone_would_split_at_equilibrium": -7.1}}}, {"reaction": "cyclo[CH(SiI3)CHCHCHCH] → cyclo[CHCHCHCHCHI] + SiI2", "how": "I and C join and leave the same Si", "products_less_the_molecule": {"enthalpy_at_298_K_kJ_per_mol": {"ωB97M-V": 275.5, "PBE0-D3(BJ)": 287.7, "r²SCAN-D4": 282.6, "ωB97M(2)": 281.3, "CCSD(T)": 275.6}, "agreement": "They agree on its sign, and span 12 kJ/mol, or 4% of ωB97M-V's.", "the_same_in_plane_waves": {"rev-vdW-DF2": 244.0, "r²SCAN+rVV10": 285.4, "optB88-vdW": 243.8, "RPBE": 209.3}, "spin–orbit_shift_within_those_kJ_per_mol (self-consistent two-component PBE0's)": -1.9, "PBE0-D3(BJ)_entropy_at_298_K_and_1_bar_J_per_mol_K": 189}, "saddle": {"notes": "It's the lowest of 40 tries with the learned potential, refined in PBE0-D3(BJ). It was followed downhill to both sides in PBE0-D3(BJ). In ωB97M-V's enthalpy it lies below the separate products.", "over_the_molecule": {"enthalpy_at_298_K_kJ_per_mol": {"ωB97M-V": 262.8, "PBE0-D3(BJ)": 240.7, "r²SCAN-D4": 228.4, "ωB97M(2)": 262.8, "CCSD(T)": 261.1}, "agreement": "They agree on its sign, and span 34 kJ/mol, or 13% of ωB97M-V's.", "the_same_in_plane_waves": {"rev-vdW-DF2": 213.3, "r²SCAN+rVV10": 226.1, "optB88-vdW": 215.0, "RPBE": 217.1}, "spin–orbit_shift_within_those_kJ_per_mol (self-consistent two-component PBE0's)": -2.8, "PBE0-D3(BJ)_entropy_at_298_K_and_1_bar_J_per_mol_K": -4}, "in_PBE0-D3(BJ)": {"imaginary_wavenumber_cm⁻¹": 263, "breaking": [{"bond": "Si–I", "length_Å": 3.418, "PBE0_order": 0.18}, {"bond": "Si–C", "length_Å": 2.795, "PBE0_order": 0.06}], "forming": [{"bond": "C–I", "length_Å": 2.759, "PBE0_order": 0.39}], "atoms_Å": "I 0.000 0.000 0.000; Si -1.106 0.165 2.133; I -2.432 2.167 2.327; I 2.116 0.346 3.258; C 0.209 -1.533 3.922; H 0.845 -1.531 4.789; C -1.005 -0.761 3.800; H -1.420 -0.199 4.626; C -1.870 -1.455 2.742; H -2.945 -1.536 2.849; C -1.047 -2.567 2.314; H -1.335 -3.248 1.523; C 0.144 -2.600 2.979; H 0.939 -3.310 2.808"}}, "forward_rate_at_300_°C": {"log10_per_s_in_100_Pa_of_N2": {"ωB97M-V": -11.1, "PBE0-D3(BJ)": -9.1, "r²SCAN-D4": -7.9, "ωB97M(2)": -11.1, "CCSD(T)": -10.9}, "in_ωB97M-V": {"at_high_pressure": {"log10_per_s": -11.1, "Arrhenius_energy_kJ_per_mol": 267, "log10_of_the_prefactor_per_s": 13.2}, "log10_of_the_share_of_10_Pa_of_this_reactant_that_this_step_alone_would_split_at_equilibrium": -5.4}}}, {"reaction": "cyclo[CH(SiI3)CHCHCHCH] → cyclo[C(SiI2)CHCHCHCH] + HI", "how": "H moves from C to I through a ring of 4 atoms, and the bond between that I and Si breaks", "products_less_the_molecule": {"enthalpy_at_298_K_kJ_per_mol": {"ωB97M-V": 269.6, "PBE0-D3(BJ)": 264.7, "r²SCAN-D4": 246.5, "ωB97M(2)": 268.2, "CCSD(T)": 262.0}, "agreement": "They agree on its sign, and span 23 kJ/mol, or 9% of ωB97M-V's.", "the_same_in_plane_waves": {"rev-vdW-DF2": 231.7, "r²SCAN+rVV10": 251.8, "optB88-vdW": 233.8, "RPBE": 199.1}, "spin–orbit_shift_within_those_kJ_per_mol (self-consistent two-component PBE0's)": -0.1, "PBE0-D3(BJ)_entropy_at_298_K_and_1_bar_J_per_mol_K": 157}, "saddle": {"notes": "It's the lowest of 16 tries with the learned potential, refined in PBE0-D3(BJ). Only the potential's own saddle, which lies close by, was followed downhill to both sides.", "over_the_molecule": {"enthalpy_at_298_K_kJ_per_mol": {"ωB97M-V": 278.8, "PBE0-D3(BJ)": 256.3, "r²SCAN-D4": 241.1, "ωB97M(2)": 277.3, "CCSD(T)": 272.6}, "agreement": "They agree on its sign, and span 38 kJ/mol, or 14% of ωB97M-V's.", "the_same_in_plane_waves": {"rev-vdW-DF2": 225.7, "r²SCAN+rVV10": 243.4, "optB88-vdW": 229.1, "RPBE": 220.1}, "spin–orbit_shift_within_those_kJ_per_mol (self-consistent two-component PBE0's)": -0.5, "PBE0-D3(BJ)_entropy_at_298_K_and_1_bar_J_per_mol_K": 7}, "in_PBE0-D3(BJ)": {"imaginary_wavenumber_cm⁻¹": 569, "breaking": [{"bond": "C–H", "length_Å": 1.752, "PBE0_order": 0.18}, {"bond": "Si–I", "length_Å": 3.144, "PBE0_order": 0.21}], "forming": [{"bond": "I–H", "length_Å": 1.773, "PBE0_order": 0.65}], "atoms_Å": "I 0.000 0.000 0.000; Si -1.451 -0.181 1.885; I -2.477 1.850 2.600; I 0.725 -0.437 4.140; C -2.020 -1.734 2.448; H -0.651 -1.327 3.463; C -3.053 -1.962 3.440; H -3.555 -1.193 4.006; C -3.240 -3.310 3.523; H -3.940 -3.807 4.181; C -2.358 -3.968 2.597; H -2.292 -5.037 2.451; C -1.621 -3.031 1.937; H -0.866 -3.200 1.184"}}, "forward_rate_at_300_°C": {"log10_per_s_in_100_Pa_of_N2": {"ωB97M-V": -12.0, "PBE0-D3(BJ)": -10.0, "r²SCAN-D4": -8.6, "ωB97M(2)": -11.9, "CCSD(T)": -11.5}, "in_ωB97M-V": {"at_high_pressure": {"log10_per_s": -12.0, "Arrhenius_energy_kJ_per_mol": 283, "log10_of_the_prefactor_per_s": 13.7}, "log10_of_the_share_of_10_Pa_of_this_reactant_that_this_step_alone_would_split_at_equilibrium": -6.1}}}], "these_channels_together": {"conditions": "10 Pa of the vapour in 100 Pa of N2. In ωB97M-V at 300 °C the fastest is cyclo[CH(SiI3)CHCHCHCH] → Cp + SiI3, which has only a ceiling. It's for single molecules, with no oligomer counted.", "fastest_of_them_at_300_°C": "the same in every method", "log10_of_the_ceiling_on_the_forward_rate_per_s": {"100 °C": {"ωB97M-V": -19.8, "PBE0-D3(BJ)": -17.4, "r²SCAN-D4": -14.5, "ωB97M(2)": -21.0, "CCSD(T)": -20.5}, "200 °C": {"ωB97M-V": -11.3, "PBE0-D3(BJ)": -9.4, "r²SCAN-D4": -7.1, "ωB97M(2)": -12.3, "CCSD(T)": -11.9}, "300 °C": {"ωB97M-V": -5.8, "PBE0-D3(BJ)": -4.2, "r²SCAN-D4": -2.4, "ωB97M(2)": -6.6, "CCSD(T)": -6.3}, "400 °C": {"ωB97M-V": -2.0, "PBE0-D3(BJ)": -0.6, "r²SCAN-D4": 0.9, "ωB97M(2)": -2.6, "CCSD(T)": -2.3}}, "spread_across_methods_in_powers_of_ten": {"100 °C": 6.5, "200 °C": 5.1, "300 °C": 4.2, "400 °C": 3.5}, "°C_at_which_the_ceiling_on_the_forward_rate_reaches_0.01_per_s": {"ωB97M-V": 400, "PBE0-D3(BJ)": 360, "r²SCAN-D4": 310, "ωB97M(2)": 420, "CCSD(T)": 410}, "°C_at_which_cyclo[CH(SiI3)CHCHCHCH] → Cp + SiI3_alone_would_split_1%_of_10_Pa_of_its_reactant_at_equilibrium": {"ωB97M-V": 530, "PBE0-D3(BJ)": 480, "r²SCAN-D4": 425, "ωB97M(2)": 555, "CCSD(T)": 545}}, "species": [{"species": "cyclo[CH(SiI3)CHCHCHCH]", "spin_in_ωB97M-V": "singlet", "in_PBE0-D3(BJ)": {"bond_lengths_Å": {"Si–I": [2.43, 2.44], "Si–C": [1.89], "C–H": [1.08, 1.09], "C–C": [1.35, 1.45, 1.48]}, "dipole_moment_D": 1.56, "highest_filled_level_eV": -6.82, "orbital_gap_eV": 4.75, "zero_point_energy_kJ_per_mol": 228.7, "entropy_at_298_K_J_per_mol_K": 461, "atoms_Å": "I 0.000 0.000 0.000; Si 0.855 0.302 2.250; I -0.011 2.388 3.183; I 3.293 0.450 2.188; C 0.365 -1.122 3.397; H 0.812 -0.853 4.359; C -1.114 -1.237 3.373; H -1.785 -0.484 3.757; C -1.441 -2.390 2.755; H -2.445 -2.735 2.551; C -0.232 -3.101 2.392; H -0.205 -4.052 1.878; C 0.842 -2.386 2.785; H 1.883 -2.641 2.656"}}, {"species": "Cp", "spin_in_ωB97M-V": "doublet", "in_PBE0-D3(BJ)": {"bond_lengths_Å": {"C–H": [1.08], "C–C": [1.36, 1.37, 1.42, 1.44, 1.47]}, "atoms_Å": "C 0.000 0.000 0.000; H 0.212 0.166 -1.048; C 0.111 0.969 1.029; H 0.420 1.994 0.902; C -0.247 0.355 2.200; H -0.275 0.806 3.182; C -0.596 -1.044 1.906; H -0.916 -1.769 2.640; C -0.442 -1.245 0.572; H -0.614 -2.160 0.027"}}, {"species": "SiI3", "spin_in_ωB97M-V": "doublet", "in_PBE0-D3(BJ)": {"bond_lengths_Å": {"Si–I": [2.44]}, "atoms_Å": "I 0.000 0.000 0.000; Si -1.176 -0.958 -1.918; I -1.330 -3.389 -1.709; I -3.401 0.029 -2.149"}}, {"species": "I", "spin_in_ωB97M-V": "doublet"}, {"species": "cyclo[CH(SiI2)CHCHCHCH]", "spin_in_ωB97M-V": "doublet", "in_PBE0-D3(BJ)": {"bond_lengths_Å": {"Si–I": [2.44, 2.46], "Si–C": [1.93], "C–H": [1.08, 1.09], "C–C": [1.35, 1.45, 1.48]}, "atoms_Å": "I 0.000 0.000 0.000; Si -0.400 2.175 1.076; I -2.451 2.140 2.398; C 1.152 2.609 2.131; H 1.976 2.541 1.417; C 1.153 1.657 3.259; H 1.334 0.597 3.158; C 0.839 2.335 4.388; H 0.719 1.903 5.372; C 0.674 3.735 4.075; H 0.410 4.502 4.789; C 0.887 3.925 2.753; H 0.839 4.858 2.211"}}, {"species": "cyclo[CHCHCHCHCHI]", "spin_in_ωB97M-V": "singlet", "in_PBE0-D3(BJ)": {"bond_lengths_Å": {"C–I": [2.17], "C–H": [1.08, 1.09], "C–C": [1.34, 1.46, 1.49]}, "atoms_Å": "I 0.000 0.000 0.000; C 1.271 -1.159 -1.317; H 0.575 -1.512 -2.077; C 1.953 -2.241 -0.558; H 1.428 -3.026 -0.035; C 3.277 -2.058 -0.656; H 4.040 -2.683 -0.214; C 3.543 -0.862 -1.458; H 4.529 -0.487 -1.692; C 2.380 -0.319 -1.844; H 2.227 0.568 -2.440"}}, {"species": "SiI2", "spin_in_ωB97M-V": "singlet", "in_PBE0-D3(BJ)": {"bond_lengths_Å": {"Si–I": [2.48]}, "atoms_Å": "I 0.000 0.000 0.000; Si 0.788 -1.321 -1.940; I 0.036 -3.612 -1.382"}}, {"species": "HI", "spin_in_ωB97M-V": "singlet", "in_PBE0-D3(BJ)": {"bond_lengths_Å": {"I–H": [1.61]}, "atoms_Å": "I 0.000 0.000 0.000; H -0.217 1.448 -0.671"}}, {"species": "cyclo[C(SiI2)CHCHCHCH]", "spin_in_ωB97M-V": "singlet", "in_PBE0-D3(BJ)": {"bond_lengths_Å": {"Si–I": [2.39], "Si–C": [1.72], "C–C": [1.36, 1.45], "C–H": [1.08]}, "atoms_Å": "I 0.000 0.000 0.000; Si 2.107 0.190 1.117; I 2.763 2.436 1.612; C 3.071 -1.175 1.527; C 4.353 -1.148 2.200; H 4.866 -0.257 2.529; C 4.767 -2.438 2.329; H 5.689 -2.762 2.790; C 3.774 -3.313 1.750; H 3.841 -4.391 1.711; C 2.748 -2.562 1.263; H 1.854 -2.913 0.771"}}], "relaxed_again_in_plane_waves": {"method": "From the same search, relaxed in rev-vdW-DF2 with the spin held, and with vibrations by finite differences. Its entropy is harmonic, at 1 bar, with softer modes raised to 50 cm⁻¹.", "species": [{"species": "cyclo[CH(SiI3)CHCHCHCH]", "in_rev-vdW-DF2": {"spin": "singlet", "entropy_at_298_K_J_per_mol_K": 484, "wavenumbers_cm⁻¹_(imaginary_as_negative)": "52 60 65 75 94 102 130 204 211 389 392 444 551 679 700 752 806 820 906 921 940 967 972 1016 1078 1104 1181 1274 1369 1460 1557 2962 3113 3124 3143 3147"}}]}, "run_times": ["search over shapes, conformers and spins, with the learned potential OrbMol-v2, 8 runs (2 to 14 atoms): 8 to 52 s each on 4 vCPUs (AMD EPYC, Intel Xeon).", "rev-vdW-DF2 relaxations and vibrations in plane waves, in the DFT code (14 atoms): 1,090 s on 8 vCPUs (AMD EPYC).", "single points in four functionals in plane waves, in the DFT code, 12 runs (1 to 14 atoms): 49 to 342 s each on 8 vCPUs (AMD EPYC).", "PBE0-D3(BJ) relaxations and vibrations, in the DFT code, 3 runs (12 to 14 atoms): 252 to 642 s each on 8 vCPUs (AMD EPYC).", "single points in four functionals, with PBE0's charges and bond orders, in the DFT code, 5 runs (12 to 14 atoms): 146 to 527 s each on 8 vCPUs (AMD EPYC).", "survey of the ways to fall apart, with the learned potential OrbMol-v2 (14 atoms): 103 s on 4 vCPUs (AMD EPYC).", "PBE0 single points without and with spin–orbit coupling, in the DFT code, 5 runs (12 to 14 atoms): 19 to 131 s each on 8 vCPUs (AMD EPYC).", "CCSD(T) in a triple-zeta basis, and MP2 in a quadruple-zeta one, in the DFT code, 3 runs (14 atoms): 20 to 22 s each on one H200.", "PBE0-D3(BJ) relaxations and vibrations, in the DFT code, 6 runs (1 to 11 atoms): 8 to 694 s each on 4 vCPUs (AMD EPYC).", "single points in four functionals, with PBE0's charges and bond orders, in the DFT code, 6 runs (1 to 11 atoms): 8 to 129 s each on 4 vCPUs (AMD EPYC).", "PBE0 single points without and with spin–orbit coupling, in the DFT code, 6 runs (1 to 11 atoms): 4 to 49 s each on 4 vCPUs (AMD EPYC).", "CCSD(T) in a triple-zeta basis, and MP2 in a quadruple-zeta one, in the DFT code, 2 runs (3 to 10 atoms): 9 to 84 s each on 8 vCPUs (AMD EPYC).", "CCSD(T) in a triple-zeta basis, and MP2 in a quadruple-zeta one, in the DFT code, 3 runs (4 to 12 atoms): 67 to 291 s each on 16 vCPUs (AMD EPYC).", "CCSD(T) in a triple-zeta basis, and MP2 in a quadruple-zeta one, in the DFT code, 2 runs (1 to 2 atoms): 5 s each on 4 vCPUs (AMD EPYC).", "CCSD(T) in a triple-zeta basis, and MP2 in a quadruple-zeta one, in the DFT code, in which at least one calculation stopped for want of memory (13 atoms): 240 s on 16 vCPUs (AMD EPYC).", "CCSD(T) in a triple-zeta basis, and MP2 in a quadruple-zeta one, in the DFT code (13 atoms): 1,354 s on 32 vCPUs (AMD EPYC).", "search for a saddle point, with the learned potential OrbMol-v2, 2 runs (14 atoms): 230 to 395 s each on 4 vCPUs (AMD EPYC).", "PBE0-D3(BJ) saddle search and vibrations, in the DFT code, 2 runs (14 atoms): 773 to 1,666 s each on 8 vCPUs (AMD EPYC)."]}